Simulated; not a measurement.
{"formula": "SrNiCuGa", "space_group": "R3m", "property": "optical response and colour of a metal", "method": {"name": "r²SCAN", "program": "dft", "known_error": "In our tests on 21 metals, its reflectance near 633 nm missed the measured one by 4 percentage points in the median, but by 19 to 28 in copper, TiN and AuAl₂, and in an earlier test by 38 in VN."}, "notes": ["The spectrum is that of independent particles, without local fields or spin–orbit coupling. The free electrons' damping isn't calculated, but taken as 0.1 eV. The transitions between bands are smeared by 0.1 eV, and their lifetimes, which would smooth peaks and dips, are left out.", "A reflectance is a flat surface's at normal incidence, and the colour is that of its mirror reflection in daylight. They and ε are means over polarisations. The film is free-standing and has that mean ε, and the sunlight is AM1.5G. The sphere is far smaller than the wavelength, and a value for a range is a mean over photon energy.", "r²SCAN puts the filled d bands of Cu too high, so any transitions from them begin too low, in a true metal by some tenths of an eV.", "The lowest plasmon is taken as the first energy at which ε₁ rises through zero with an ε₂ under 2, or under 5 if that zero is sharp. The strongest peak of energy loss can lie far higher."], "structure": {"cell": {"a": 4.188, "c": 15.805}, "sites": [["Sr", "3a", 0, 0, 0], ["Ni", "3a", 0, 0, 0.1865], ["Cu", "3a", 0, 0, 0.8129], ["Ga", "3a", 0, 0, 0.5076]], "relaxed_in": "r²SCAN", "starting_structure": "a calculated one from the Open Quantum Materials Database"}, "values": {"unscreened_plasma_energy_of_free_electrons_eV": 5.57, "least_unscreened_plasma_energy_over_polarisations_eV": 2.7, "polarisation_of_plasmon_and_onset": "across c", "lowest_plasmon_eV": 5.66, "interband_onset_eV": null, "reflectance_percent": {"450 nm": 48, "550 nm": 50, "633 nm": 54, "650 nm": 56}, "permittivity_at_633_nm": {"ε1": -3.7, "ε2": 9.1}, "interband_ε2": {"0.5 eV": 21, "0.75 eV": 13, "1 eV": 11, "1.25 eV": 14, "1.5 eV": 8.7, "2 eV": 8.8, "3 eV": 6.0, "5 eV": 4.4}, "plasmonic_quality_−ε1/ε2_at_633_nm": 0.41, "colour_CIELAB": {"L*": 77, "a*": 2, "b*": 3, "C*": 3}, "sunlight_absorbed_by_an_opaque_piece_percent": 38, "daylight_through_a_10_nm_film_percent": 43, "width_of_hyperbolic_range_eV": 0.29, "absorption_of_a_small_sphere_in_water_um2_per_um3": {"400 to 700 nm": 29, "700 to 1350 nm": 5.9}, "mean_interband_ε2_from_800_to_2500_nm": 13}, "ground_state": {"method": "r²SCAN", "program": "dft", "energy_above_hull_meV_per_atom": 4, "magnetic_order": "none"}, "notes_on_the_results": {"notes": ["The free electrons' plasma energy is 5.57 eV (6.5 across c and 2.7 along c). The plasmon is given for light polarised across c, where the crystal conducts best. That polarisation's ε₁ first rises through zero at 3.95 eV, but with an ε₂ of 3.3 that is too damped to count as a plasmon. With such a loss a zero counts only if its width is under a fifth of its energy, and this one's width is 1.00 eV. The lowest zero that is sharp, or has little loss, is the plasmon at 5.66 eV. By axis, the lowest plasmons are: 5.66 eV (a zero at 3.95 eV is too damped) across c and none under 8 eV (a zero at 0.65 eV is too damped) along c.", "Up to 8 eV, the mean ε₂ of the transitions between bands has local peaks of 15 at 1.2 eV, 6.8 at 4.5 eV and 5.0 at 6.1 eV. For light polarised across c, the ε₂ of the transitions between bands is already over 1 at 0.3 eV, the lowest energy that is looked at, so no onset is given. A clear window, in which it stays under 1 just above the plasmon, is looked for only where the plasmon lies under 5 eV.", "At 633 nm, by axis, ε is −7.1 + 8.4i across c and 3.1 + 10i along c. Depending on the polarisation, it reflects 62% across c and 38% along c, a contrast of 24 points.", "Between 0.5 and 5 eV, a small sphere of it in water absorbs with its most prominent peak at 3.52 eV, where its cross-section for each volume is 74 μm² per μm³ and ε is −2.3 + 3.7i for the polarisation that absorbs most. By 5 eV that cross-section has risen further, to 96. The sphere's plasmon needs ε₁ near −3.5 and a small ε₂.", "From 0.76 eV to 1.05 eV the crystal is hyperbolic: ε₁ is negative for one polarisation and positive for another, and in both larger in size than ε₂. The loss matters least at 0.88 eV, where ε is −58 + 19i across c and 13 + 6.7i along c. Its lower end is set by the positive ε₁, and just beyond it ε is 5.4 + 6.0i along c. Its upper end is set by the positive ε₁, and just beyond it ε is 19 + 20i along c."]}, "run_times": {"this_property": ["r²SCAN single point with independent-particle optics (4 atoms, 864 k-points, 65 bands, k·p interpolation between the k-points): 58 s on 4 vCPUs (AMD EPYC)."]}}